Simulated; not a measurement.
{"formula": "Ca2TaN3", "space_group": "Cmc2_1", "property": "orbital make-up of the electronic states", "method": {"name": "r²SCAN, with Löwdin's projections of the states", "program": "our DFT code", "known_error": "In our tests on 61 crystals, our DFT code and VASP agreed within 0.05 eV on a centre and 1 point on a share nine times in ten, but another choice of orbitals often changes a share by 10 to 60% of itself, and typically moves a centre by 0.1 eV, or by 0.3 for an early metal's d and 0.7 for a metal's p."}, "notes": ["Our DFT code projects the states on free atoms' orbitals, made orthogonal by Löwdin's method, and our own script averages over energy, so counts and shares are approximate.", "A shell's centre is the mean energy of the middle 80% of its filled states, over all its element's atoms, and its marks are the means around their 10% and 90% points. Its count includes its share of the bonds, so a formally empty shell has one too.", "What a shell has below the lowest energy that is counted, as in the 2s bands of N, O and F, is left out, so its count can be short.", "Energies are from the valence-band top, and states are counted down to −12 eV. A shell may have gaps between its marks, so its centre is a mean and needn't be a level. Weight in a distant band can pull a mark far out, and the centre too.", "The shares of the highest filled and the lowest empty state are means over any states that are degenerate with them. Those within 0.3 eV can differ, since a flatter band nearby can outweigh that state.", "The rest of the states lies in shells that aren't named, such as most elements' outer s, or in no orbital, as between the atoms. Most metals' empty p shells aren't projected on, so their neighbours' counts and shares take in part of that weight.", "The empty d shell of Ca is projected on for the shares, and not for the counts.", "The d shell of Ca is wide enough to take in part of the neighbours' states, so its weight in the filled states can be too high.", "These states are calculated without spin–orbit coupling, which would split Ta 5d.", "The remaining notes are on the crystal's structure and ground state.", "The gap in r²SCAN is typically 20 to 30% too narrow, by our tests."], "caution": "The crystal's structure or ground state is in some doubt; see the notes after the results.", "values": {"filled_shells": {"Ta 5d": {"electrons_per_atom": 2.8, "centre_eV": -3.21, "lower_mark_eV": -4.3, "upper_mark_eV": -1.8}, "N 2p": {"electrons_per_atom": 4.4, "centre_eV": -2.15, "lower_mark_eV": -3.9, "upper_mark_eV": -0.7}}, "shares_within_0.3_eV_of_the_valence_band_top_percent": {"N 2p": 88, "Ca 3d": 6, "Ta 5d": 3, "the rest": 4}, "shares_within_0.3_eV_of_the_conduction_band_bottom_percent": {"Ta 5d": 41, "Ca 3d": 40, "N 2p": 10, "the rest": 9}, "shares_of_the_highest_filled_state_percent": {"N 2p": 92, "Ca 3d": 4, "Ta 5d": 1, "the rest": 3}, "shares_of_the_lowest_empty_state_percent": {"Ta 5d": 42, "Ca 3d": 42, "N 2p": 7, "the rest": 10}}, "structure": {"cell": {"a": 9.737, "b": 6.186, "c": 5.676}, "sites": [["Ca", "8b", 0.1657, 0.1465, 0], ["Ta", "4a", 0, 0.3999, 0.4429], ["N", "4a", 0, 0.1096, 0.3423], ["N", "8b", 0.1422, 0.4676, 0.725]], "relaxed_in": "r²SCAN", "starting_structure": "a calculated one from the Open Quantum Materials Database"}, "ground_state": {"method": "r²SCAN", "program": "our DFT code", "energy_above_hull_meV_per_atom": 49, "magnetic_order": "none"}, "notes_on_the_results": {"notes": ["The remaining notes are on the crystal's structure and ground state.", "The crystal lies 49 meV per atom above another structure of this formula, one built by analogy with a form of Mg₂TaN₃, in space group Cmc2_1 too but with its atoms arranged differently."]}, "run_times": {"this_property": ["Our DFT code, r²SCAN single point with density of states, 2 runs (12 atoms, 5×5×5 k-mesh, 1,210-point k-mesh for the density of states): 23 to 27 s each on 16 vCPUs (AMD EPYC).", "Of these, the runs added for the analysis of the shells (methods run: r²SCAN) used 7.2 vCPU-minutes.", "Of these, the runs added for the analysis of the band edges (methods run: r²SCAN) used 6.1 vCPU-minutes.", "A calculation may also rest on runs that weren't added for it."]}}